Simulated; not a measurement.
{"formula": "Na2NiSe2", "space_group": "Cmc2_1", "property": "band gap", "method": {"name": "HSE06, without phonons or spin–orbit coupling, but for the values that name the coupling", "program": "dft", "known_error": "In our tests on eight compounds of Cr, Fe, Co or Ni without moments, HSE06's gap was always wider than the measured one, by 0.5 to 2.3 eV, about as much as it lay above plain r²SCAN's."}, "notes": ["HSE06's band edges were sought on its k-mesh, at points where the ground state's bands lie at or near their edges, and where its own levels pointed to a narrower gap. So a place that symmetry doesn't fix is usually taken from those bands, and is only rough.", "Coordinates of k are in the reciprocal axes of the conventional cell."], "values": {"band_gap_eV": 1.93, "gap_type": "indirect", "valence_top_at": "zone-boundary point k = (0, 1, 0)", "conduction_bottom_at": "near k = (0.25, 0.25, 0)", "least_direct_gap_eV": 2.46, "least_direct_gap_at": "near k = (0.2, 1, 0)", "band_gap_with_spin_orbit_eV": 1.92}, "structure": {"cell": {"a": 3.518, "b": 10.75, "c": 11.211}, "sites": [["Na", "4a", 0, 0.0661, 0], ["Na", "4a", 0, 0.3246, 0.2161], ["Ni", "4a", 0, 0.3672, 0.8747], ["Se", "4a", 0, 0.0499, 0.2613], ["Se", "4a", 0, 0.2151, 0.4887]], "relaxed_in": "r²SCAN", "starting_structure": "a calculated one, made by putting other elements into a structure from the Materials Project or the Crystallography Open Database and relaxing it with the learned potential PET-OMat"}, "ground_state": {"method": "r²SCAN", "program": "dft", "energy_above_hull_meV_per_atom": 19, "band_gap_eV": 0.7, "magnetic_order": "none"}, "notes_on_the_results": {"notes": ["The gap with spin–orbit coupling is HSE06's, less the 0.01 eV that the coupling takes from the gap in r²SCAN on this structure."]}, "run_times": {"this_property": ["HSE06 single point with band energies, 2 runs (10 atoms, 96 k-points): 37 s (bands at 1 k-point) and 38 s (bands at 3 k-points) on 16 vCPUs (Intel Xeon).", "r²SCAN+SOC single point with band energies (10 atoms, 80 k-points, with a search for the band edges over many further k-points): 23 s on 16 vCPUs (AMD EPYC).", "Together these used 26 vCPU-minutes.", "Of these, the runs added for a study of the band edges with spin–orbit coupling (methods run: r²SCAN+SOC) used 6.1 vCPU-minutes.", "A calculation may also rest on runs that weren't added for it."]}}